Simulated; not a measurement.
{"formula": "IrIn3F", "space_group": "Cmmm", "property": "optical response and colour of a metal", "method": {"name": "r²SCAN+rVV10", "program": "dft", "known_error": "In our tests on 21 metals, its reflectance near 633 nm missed the measured one by 4 percentage points in the median, but by 19 to 28 in copper, TiN and AuAl₂, and in an earlier test by 38 in VN."}, "notes": ["The spectrum is that of independent particles, without local fields or spin–orbit coupling. The free electrons' damping isn't calculated, but taken as 0.1 eV. The transitions between bands are smeared by 0.1 eV, and their lifetimes, which would smooth peaks and dips, are left out.", "A reflectance is a flat surface's at normal incidence, and the colour is that of its mirror reflection in daylight. They and ε are means over polarisations. The film is free-standing and has that mean ε, and the sunlight is AM1.5G. The sphere is far smaller than the wavelength, and a value for a range is a mean over photon energy. The dip is the lowest clear local minimum from 390 to 750 nm, and its place is only rough.", "The lowest plasmon is taken as the first energy at which ε₁ rises through zero with an ε₂ under 2, or under 5 if that zero is sharp. The strongest peak of energy loss can lie far higher."], "values": {"unscreened_plasma_energy_of_free_electrons_eV": 4.71, "least_unscreened_plasma_energy_over_polarisations_eV": 4.51, "polarisation_of_plasmon_and_onset": "none, as they are those of the mean ε", "lowest_plasmon_eV": 1.81, "interband_onset_eV": null, "width_of_clear_window_above_plasmon_eV": 0.29, "reflectance_percent": {"450 nm": 25, "550 nm": 15, "633 nm": 20, "650 nm": 23}, "permittivity_at_633_nm": {"ε1": 1.3, "ε2": 1.2}, "dip_in_reflectance": {"wavelength_nm": 590, "reflectance_percent": 11}, "interband_ε2": {"0.5 eV": 14, "0.75 eV": 2.8, "1 eV": 1.0, "1.25 eV": 0.49, "1.5 eV": 0.29, "2 eV": 0.9, "3 eV": 5.9, "5 eV": 6.4}, "colour_CIELAB": {"L*": 48, "a*": 3, "b*": -17, "C*": 17}, "sunlight_absorbed_by_an_opaque_piece_percent": 46, "daylight_through_a_10_nm_film_percent": 79, "width_of_hyperbolic_range_eV": 0.18, "absorption_of_a_small_sphere_in_water_um2_per_um3": {"400 to 700 nm": 15, "700 to 1350 nm": 32}, "mean_interband_ε2_from_800_to_2500_nm": 2.4}, "structure": {"cell": {"a": 10.19, "b": 10.235, "c": 5.072}, "sites": [["Ir", "4i", 0, 0.2494, 0], ["In", "2a", 0, 0, 0], ["In", "2b", 0.5, 0, 0], ["In", "4e", 0.25, 0.25, 0], ["In", "4j", 0, 0.3101, 0.5], ["F", "4h", 0.3732, 0, 0.5]], "relaxed_in": "r²SCAN+rVV10", "starting_structure": "a calculated one from the Open Quantum Materials Database"}, "ground_state": {"method": "r²SCAN+rVV10", "program": "dft", "energy_above_hull_meV_per_atom": 131, "magnetic_order": "none"}, "notes_on_the_results": {"notes": ["The free electrons' plasma energy is 4.71 eV (4.9 along a, 4.5 along b and 4.8 along c). With the transitions between bands, the lowest plasmon lies at 1.81 eV, where the mean ε₁ rises through zero and ε₂, with the free electrons' part, is 1.1. By axis, the lowest plasmons are: 1.70 eV along a, 1.71 eV along b and 2.05 eV along c.", "Up to 8 eV, the mean ε₂ of the transitions between bands has local peaks of 6.2 at 2.8 eV and 6.6 at 5.1 eV. It is already over 1 at 0.3 eV, the lowest energy that is looked at, so no onset is given. But it falls under 1 higher up. Counting only energies below 5 eV, it stays there longest from 1.01 eV, and that stretch ends at 2.10 eV. It stays under 1 from the plasmon up to 2.10 eV, which is a clear window of 0.29 eV.", "At 633 nm, by axis, ε is 2.1 + 1.8i along a, 2.7 + 0.80i along b and −0.87 + 0.93i along c. Depending on the polarisation, it reflects 10% along a, 7% along b and 43% along c, a contrast of 36 points.", "Between 0.5 and 5 eV, a small sphere of it in water absorbs with its most prominent peak at 1.49 eV, where its cross-section for each volume is 120 μm² per μm³ and ε is −3.7 + 0.81i for the polarisation that absorbs most. The sphere's plasmon needs ε₁ near −3.5 and a small ε₂.", "From 1.77 eV to 1.95 eV the crystal is hyperbolic: ε₁ is negative for one polarisation and positive for another, and in both larger in size than ε₂. The loss matters least at 1.85 eV, where ε is 1.5 + 1.7i along a, 1.6 + 0.82i along b and −1.9 + 0.92i along c. Its lower end is set by the positive ε₁, and just beyond it ε is 0.62 + 0.71i along b. Its upper end is set by the negative ε₁, and just beyond it ε is −0.86 + 0.93i along c."]}, "run_times": {"this_property": ["r²SCAN+rVV10 single point with independent-particle optics (10 atoms, 216 k-points, 147 bands, k·p interpolation between the k-points): 2.0 min on 4 vCPUs (AMD EPYC)."]}}